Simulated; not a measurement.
{"material": "P6₃/mmc Hf(0001) on Fm-3m ThP(100)", "family": "joints between two conductors", "design": {"substrate": "ThP", "film": "Hf", "fit": 1}, "method": "One abrupt interface between two stoichiometric slabs in vacuum, at 0 K, with the film strained to the substrate. Indices are on the axes of each space group's standard setting. Each crystal was relaxed beforehand in r²SCAN+rVV10 in VASP. The learned potential PET-MAD ranked its faces and endings, and with D3 chose the arrangement, and but for magnetic metals and some other magnets set the film's thinning and inner displacements and each slab's far face, which DFT holds as they are. r²SCAN+rVV10 in our DFT code (PAW, 480 eV, dipole correction) relaxed up to 6 Å on each side of the interface, and the same atoms of each slab alone, for up to three pairs of endings. The values are those of the pair with the highest work of separation less the cost of its two cuts, which is the potential's less what the bare slabs gain in DFT.", "check_against_measurements": {"summary": "The works were compared with published values for 30 pairs. The 6 pairs of solid elements, whose values rest on estimated surface energies, were 0.27 J/m² off (root mean square), but the 24 of a metal on a carbide, nitride or boride, mostly measured as liquid drops and then raised by 28% (the median by which the solid metals' calculated surface energies exceed their liquids' measured surface tensions), were 1.3 J/m² too high on average, and their differences hardly beat predicting none (1.15 against 1.26 J/m²). The work functions of 41 faces, nearly all of elements, were 0.31 eV off, and 0.11 eV too low on average. Works between other compounds, and the distance, are unchecked. About a fifth of the library was added after this comparison: most of its magnets, ordered alloys and semimetals, every crystal of over 24 atoms, and those with Pr, Nd or a noble gas.", "properties": {"work of separation": {"bar": "missed, with an error in a change of 1.18 J/m², against a bar of 0.45 and 1.44 for predicting no change", "least_change_taken_as_resolved": "1.45 J/m²"}, "contact potential": {"bar": "missed, with an error in a change of 0.41 eV, against a bar of 0.30 and 0.82 for predicting no change", "least_change_taken_as_resolved": "0.45 eV"}}}, "warnings": ["Nothing tests how far the two crystals would react in time, or whether this interface could be grown. Other faces, endings or oxygen contents can give very different values."], "substrate": {"formula": "ThP", "space_group": "Fm-3m", "lattice_lengths_A": [5.854, 5.854, 5.854], "face": "(100)", "cells_in_the_ending": 1, "outer_planes_before_relaxing": "ThP, ThP at 2.9 Å", "on_the_relaxed_bare_face": "each element's outermost atom lies at a depth of 0.0 Å for P and 0.2 Å for Th", "bare_work_function_eV": 2.87}, "film": {"formula": "Hf", "space_group": "P6_3/mmc", "lattice_lengths_A": [3.183, 3.183, 5.022], "face": "(0001)", "cells_in_the_ending": 1, "outer_planes_before_relaxing": "Hf, Hf at 2.5 Å", "note": "The lattice lengths are the unstrained crystal's, and the bare levels the strained film's.", "bare_work_function_eV": 4.65}, "fit": "12 cells of Hf(0001) on 6 of ThP(100), with [11-20] along [01-3], in 102.8 Å² and 108 atoms; the film is strained by +2.3% and −4.5% in the plane and +0.2% along its normal", "values": {"work_of_separation_J_per_m2": 2.41, "shortest_distance_across_A": 2.62, "contact_potential_eV": 1.78}, "standard_errors": {}, "definitions": {"work_of_separation_J_per_m2": "The energy to part the interface into two relaxed slabs, with the film still strained.", "shortest_distance_across_A": "The shortest distance between an atom of the substrate and one of the film.", "contact_potential_eV": "The film's work function less the substrate's, on the bare faces that join."}, "search": ["the learned potential PET-MAD, with D3's dispersion, relaxed 32 placings, and has a work of separation of 2.65 J/m² for this one", "ThP ends, before relaxing and in one cell of its face, in ThP, ThP at 2.9 Å", "Hf ends, before relaxing and in one cell of its face, in Hf, Hf at 2.5 Å"], "other_endings": [], "bonding": "shortest distance across 2.62 Å (Hf–P, the film's atom first); contacts within 1.17 times their covalent radii and 0.7 Å of both atoms' shortest: Hf–P 13.6 per nm² at 2.62–3.19 Å, Hf–Th 10.7 per nm² at 3.05–3.58 Å", "structure": {"cell_A": [[4.14, 8.279, 0.0], [-8.279, 8.279, 0.0], [0.0, 0.0, 34.56]], "symbols": "Th P Th P Th P Th P Th P Th P Th P Th P Th P Th P Th P Th P Th P Th P Th P Th P Th P Th P Th P Th P Th P Th P Th P Th P Hf Hf Hf Hf Hf Hf Hf Hf Hf Hf Hf Hf Hf Hf Hf Hf Hf Hf Hf Hf Hf Hf Hf Hf Hf Hf Hf Hf Hf Hf Hf Hf Hf Hf Hf Hf Hf Hf Hf Hf Hf Hf Hf Hf Hf Hf Hf Hf Hf Hf Hf Hf Hf Hf Hf Hf Hf Hf Hf Hf", "substrate_atoms": 48, "positions_from_the_learned_potential_A": [[-2.06, 6.21, 6.73], [-4.13, 4.14, 6.53], [-4.14, 4.14, 9.52], [-2.07, 6.21, 9.51], [-2.07, 6.21, 12.47], [-4.14, 4.14, 12.37], [-4.09, 4.2, 15.16], [-1.97, 6.27, 15.73], [-2.06, 10.35, 6.73], [-4.13, 8.28, 6.53], [-4.14, 8.28, 9.52], [-2.07, 10.35, 9.51], [-2.06, 10.35, 12.47], [-4.12, 8.29, 12.47], [-4.18, 8.29, 15.36], [-1.99, 10.32, 15.77], [-6.2, 6.21, 6.73], [-4.13, 12.42, 6.53], [-4.14, 12.42, 9.52], [-6.21, 6.21, 9.51], [-6.21, 6.23, 12.38], [-4.14, 12.42, 12.38], [-4.14, 12.43, 15.19], [-2.06, 14.45, 15.23], [-6.2, 10.35, 6.73], [-8.27, 8.28, 6.53], [-8.28, 8.28, 9.52], [-6.21, 10.35, 9.51], [-6.21, 10.34, 12.38], [4.12, 8.28, 12.47], [-8.24, 8.26, 15.36], [-6.23, 10.39, 15.23], [2.08, 6.21, 6.73], [0.01, 4.14, 6.53], [0.0, 4.14, 9.52], [2.07, 6.21, 9.51], [2.07, 6.21, 12.46], [-0.0, 4.14, 12.36], [-0.07, 4.06, 15.13], [1.96, 6.24, 15.78], [-2.06, 2.07, 6.73], [0.01, 8.28, 6.53], [0.0, 8.28, 9.52], [-2.07, 2.07, 9.51], [2.07, 10.35, 12.47], [-0.0, 8.28, 12.33], [-0.01, 8.29, 15.08], [1.97, 10.27, 15.71], [0.12, 5.5, 28.03], [-0.07, 7.31, 25.61], [0.13, 5.5, 23.04], [-0.06, 7.36, 20.45], [0.09, 5.65, 17.87], [-1.6, 8.26, 28.03], [-1.79, 10.07, 25.61], [-1.59, 8.26, 23.04], [-1.81, 10.04, 20.46], [-1.69, 8.29, 17.85], [-3.32, 11.02, 28.03], [-3.52, 12.83, 25.61], [-3.32, 11.02, 23.04], [-3.52, 12.87, 20.53], [-3.29, 11.06, 18.03], [-5.05, 13.78, 28.03], [3.04, 7.31, 25.61], [-5.04, 13.78, 23.04], [2.98, 7.3, 20.57], [-5.02, 13.8, 18.01], [-1.25, 2.74, 28.03], [-1.45, 4.55, 25.61], [-1.25, 2.74, 23.04], [-1.45, 4.58, 20.51], [-1.16, 2.81, 18.03], [-2.98, 5.5, 28.03], [-3.17, 7.31, 25.61], [-2.97, 5.5, 23.04], [-3.09, 7.26, 20.57], [-3.01, 5.5, 18.02], [-4.7, 8.26, 28.03], [-4.9, 10.07, 25.61], [-4.7, 8.26, 23.04], [-4.94, 10.16, 20.54], [-4.69, 8.28, 18.38], [-6.43, 11.02, 28.03], [1.66, 4.55, 25.61], [-6.42, 11.02, 23.04], [1.62, 4.56, 20.43], [-6.34, 10.97, 17.77], [1.5, 8.26, 28.03], [1.31, 10.07, 25.61], [1.51, 8.26, 23.04], [1.34, 10.07, 20.45], [1.68, 8.28, 17.85], [-0.22, 11.02, 28.03], [-0.41, 12.83, 25.61], [-0.21, 11.02, 23.04], [-0.44, 12.79, 20.45], [-0.14, 10.88, 17.89], [-1.94, 13.78, 28.03], [-6.28, 7.31, 25.61], [-1.94, 13.78, 23.04], [-6.23, 7.23, 20.62], [-1.96, 13.91, 17.76], [-7.81, 8.26, 28.03], [0.28, 1.79, 25.61], [-7.8, 8.26, 23.04], [0.29, 1.85, 20.58], [-7.76, 8.27, 18.39]], "relaxed_positions_A": [[-2.06, 6.21, 6.73], [-4.13, 4.14, 6.53], [-4.14, 4.14, 9.52], [-2.07, 6.21, 9.51], [-2.05, 6.21, 12.47], [-4.13, 4.16, 12.38], [-4.13, 4.15, 15.2], [-2.01, 6.28, 15.69], [-2.06, 10.35, 6.73], [-4.13, 8.28, 6.53], [-4.14, 8.28, 9.52], [-2.07, 10.35, 9.51], [-2.05, 10.36, 12.48], [-4.12, 8.29, 12.51], [-4.21, 8.3, 15.46], [-1.98, 10.29, 15.77], [-6.2, 6.21, 6.73], [-4.13, 12.42, 6.53], [-4.14, 12.42, 9.52], [-6.21, 6.21, 9.51], [-6.21, 6.21, 12.4], [-4.14, 12.42, 12.38], [-4.13, 12.41, 15.22], [-2.05, 14.43, 15.22], [-6.2, 10.35, 6.73], [-8.27, 8.28, 6.53], [-8.28, 8.28, 9.52], [-6.21, 10.35, 9.51], [-6.21, 10.35, 12.41], [4.12, 8.27, 12.51], [-8.22, 8.27, 15.47], [-6.24, 10.41, 15.23], [2.08, 6.21, 6.73], [0.01, 4.14, 6.53], [0.0, 4.14, 9.52], [2.07, 6.21, 9.51], [2.05, 6.2, 12.45], [-0.01, 4.12, 12.35], [-0.03, 4.12, 15.17], [1.98, 6.25, 15.8], [-2.06, 2.07, 6.73], [0.01, 8.28, 6.53], [0.0, 8.28, 9.52], [-2.07, 2.07, 9.51], [2.06, 10.35, 12.49], [-0.0, 8.28, 12.33], [-0.0, 8.26, 15.13], [1.99, 10.27, 15.66], [0.15, 5.51, 28.07], [-0.04, 7.32, 25.65], [0.16, 5.51, 23.08], [-0.04, 7.32, 20.51], [0.11, 5.62, 17.97], [-1.57, 8.27, 28.07], [-1.77, 10.08, 25.65], [-1.57, 8.27, 23.08], [-1.8, 10.03, 20.52], [-1.64, 8.27, 17.96], [-3.3, 11.03, 28.07], [-3.49, 12.84, 25.65], [-3.29, 11.03, 23.08], [-3.49, 12.87, 20.58], [-3.28, 11.06, 18.09], [-5.02, 13.79, 28.07], [3.06, 7.32, 25.65], [-5.02, 13.79, 23.08], [2.97, 7.28, 20.61], [-5.0, 13.8, 18.08], [-1.23, 2.75, 28.07], [-1.42, 4.56, 25.65], [-1.22, 2.75, 23.08], [-1.44, 4.56, 20.55], [-1.18, 2.78, 18.06], [-2.95, 5.51, 28.07], [-3.15, 7.32, 25.65], [-2.95, 5.51, 23.08], [-3.05, 7.24, 20.63], [-2.99, 5.53, 18.05], [-4.68, 8.27, 28.07], [-4.87, 10.08, 25.65], [-4.67, 8.27, 23.08], [-4.94, 10.16, 20.58], [-4.66, 8.28, 18.48], [-6.4, 11.03, 28.07], [1.68, 4.56, 25.65], [-6.4, 11.03, 23.08], [1.64, 4.55, 20.49], [-6.34, 10.92, 17.8], [1.53, 8.27, 28.07], [1.34, 10.08, 25.65], [1.54, 8.27, 23.08], [1.35, 10.04, 20.49], [1.64, 8.27, 17.95], [-0.2, 11.03, 28.07], [-0.39, 12.84, 25.65], [-0.19, 11.03, 23.08], [-0.43, 12.81, 20.49], [-0.14, 10.86, 17.96], [-1.92, 13.79, 28.07], [-6.25, 7.32, 25.65], [-1.91, 13.79, 23.08], [-6.22, 7.19, 20.66], [-1.98, 13.97, 17.8], [-7.78, 8.27, 28.07], [0.3, 1.8, 25.65], [-7.78, 8.27, 23.08], [0.28, 1.89, 20.62], [-7.76, 8.29, 18.49]], "largest_force_eV_per_A": 0.034}, "run_times": ["structure search with the learned potential PET-MAD and D3 (108 atoms): 117 s on 16 vCPUs (AMD EPYC).", "r²SCAN+rVV10 relaxation of a slab in our DFT code, 3 runs (48 to 108 atoms): 55 to 668 s each on 16 vCPUs (AMD EPYC).", "r²SCAN+rVV10 single point of a slab in our DFT code, 3 runs (48 to 108 atoms): 66 to 444 s each on 16 vCPUs (AMD EPYC)."]}